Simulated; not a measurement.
{"formula": "Y8AgGe3Te4", "space_group": "R-3m", "property": "electric field gradients and quadrupole couplings", "method": {"name": "r²SCAN+rVV10", "program": "dft", "known_error": "In our tests on 74 crystals, 83 quadrupole couplings of various elements lay typically 10% from the measured ones, and within 25% four times in five, though small ones can be far off."}, "notes": ["The gradients are for atoms at rest. Vzz is the tensor's principal value of largest size. A coupling is the size of eQVzz/h, for the isotope's tabulated quadrupole moment Q (Stone, IAEA, INDC(NDS)-0833, 2021). A site's number counts its element's sites in the structure's order.", "Spin–orbit coupling is left out, which can move the gradients at and beside Te. In our tests it moved some heavy elements' by next to nothing, and Bi's in Bi₂Se₃ by over half."], "caution": "Some of these results are doubtful; see the notes after them.", "structure": {"cell": {"a": 8.457, "c": 21.229}, "sites": [["Y", "6c", 0, 0, 0.2606], ["Y", "18h", 0.1617, 0.8383, 0.5912], ["Ag", "3a", 0, 0, 0], ["Ge", "9e", 0.5, 0, 0], ["Te", "3b", 0, 0, 0.5], ["Te", "9d", 0.5, 0, 0.5]], "relaxed_in": "r²SCAN+rVV10", "starting_structure": "a calculated one from the Alexandria database"}, "values": {"sites": {"Y1": {"Vzz_1e21_V_per_m2": 0.64, "asymmetry": 0.0}, "Y2": {"Vzz_1e21_V_per_m2": 2.76, "asymmetry": 0.12}, "Ag": {"Vzz_1e21_V_per_m2": -2.31, "asymmetry": 0.0}, "Ge": {"Vzz_1e21_V_per_m2": 2.62, "asymmetry": 0.86, "Vzz_axis": "at right angles to c", "isotope": "73Ge", "quadrupole_coupling_size_MHz": 12.4, "highest_NQR_line_MHz": 1.94}, "Te1": {"Vzz_1e21_V_per_m2": 1.36, "asymmetry": 0.0}, "Te2": {"Vzz_1e21_V_per_m2": -2.93, "asymmetry": 0.71}}}, "ground_state": {"method": "r²SCAN+rVV10", "program": "dft", "energy_above_hull_meV_per_atom": 57, "magnetic_order": "none"}, "notes_on_the_results": {"notes": ["By Löwdin's projections, Ge's p orbital along the axis of Vzz holds 1.13 electrons, and the two across it 1.16 each on average. These counts move charge from anions to cations, so they compare only between sites with like neighbours, and to about 0.03 electron. In our tests an imbalance of under 0.2 electron followed the gradient poorly.", "At Y1, Y2, Ag, Te1 and Te2, a coarser mesh of k-points may change the gradient by up to a quarter, or by 0.04 × 10²¹ V/m² where it is small.", "Where the asymmetry is near 1, Vzz's sign and axis say little."]}, "run_times": {"this_property": ["r²SCAN+rVV10 single point with electric field gradients, 2 runs (16 atoms): 18 s (6×6×6 k-mesh) and 26 s (432 k-points) on 16 vCPUs (Intel Xeon).", "r²SCAN+rVV10 single point (16 atoms, 8×8×8 k-mesh): 61 s on 16 vCPUs (Intel Xeon).", "Together these used 28 vCPU-minutes."]}}